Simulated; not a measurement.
{"formula": "Pd9Pt2Sb", "space_group": "P4/mmm", "property": "Mössbauer parameters", "of": {"nucleus": "121Sb"}, "method": {"name": "r²SCAN", "program": "dft", "known_error": "In our tests its isomer shifts missed 16 measured ones by 0.5 mm/s on average, and its quadrupole couplings missed 83 measured ones of various elements, three of them Sb's, by 10% in the median."}, "notes": ["The parameters are for atoms at rest. Velocities are for the γ ray of 37.13 keV. The coupling is eQVzz, for the ground level's tabulated quadrupole moment Q of −543 mb (Stone, IAEA, INDC(NDS)-0833, 2021).", "The hyperfine field rests on the calculated magnetic order, leaves out its orbital and dipolar parts, and isn't given as a value. At Sb in Pd₂MnSb it was 15% too large (Phys. Rev. C 13, OSTI 7362589).", "The isomer shift is against InSb, from the density at the nucleus by a straight line that is fitted to the measured shifts of 16 sites. In our tests that line put InSb itself at +0.47 mm/s, and not at zero. How well it ranks similar crystals hasn't been tested.", "Spin–orbit coupling is left out, which can move the gradients at and beside Pt and Sb. In our tests it moved some heavy elements' by next to nothing, and Bi's in Bi₂Se₃ by over half.", "The gradients are those of the magnetic state, whose order, uneven filling of the orbitals or slight distortion can give a site a gradient or an asymmetry that the structure's symmetry forbids.", "The remaining notes are on the crystal's structure and ground state.", "The magnetic orders were compared without spin–orbit coupling, which is strong on Pt, and can change which is lowest."], "caution": "Some of these results are doubtful; see the notes after them.", "values": {"sites": {"Sb": {"isomer_shift_mm_per_s": 1.36, "quadrupole_coupling_mm_per_s": 1.46, "Vzz_1e21_V_per_m2": -3.33, "asymmetry": 0, "Vzz_axis": "along c", "contact_hyperfine_field_T": null}}}, "structure": {"cell": {"a": 3.973, "c": 11.686}, "sites": [["Pd", "1a", 0, 0, 0], ["Pd", "2e", 0, 0.5, 0.5], ["Pd", "2g", 0, 0, 0.3341], ["Pd", "4i", 0, 0.5, 0.1685], ["Pt", "2h", 0.5, 0.5, 0.3384], ["Sb", "1c", 0.5, 0.5, 0]], "relaxed_in": "r²SCAN", "starting_structure": "a calculated one from the Alexandria database"}, "ground_state": {"method": "r²SCAN", "program": "dft", "energy_above_hull_meV_per_atom": 25, "magnetic_order": "antiferromagnetic", "kind_of_order_is_decided_in_this_method": false}, "notes_on_the_results": {"notes": ["At Sb, a coarser mesh of k-points changes the quadrupole coupling by 0.09 mm/s.", "At Sb the calculation gives a contact hyperfine field of zero.", "By Löwdin's projections, Sb's valence shell holds 1.56 s and 3.12 p electrons, of which the p orbital along the axis of Vzz holds 1.06 electrons, and the two across it 1.03 each on average. These counts move charge from anions to cations, so they compare only between sites with like neighbours, and to about 0.03 electron. In our tests an imbalance of under 0.2 electron followed the gradient poorly. In a few test crystals an s electron was worth about −19 mm/s of shift, and a p electron +1.", "The remaining notes are on the crystal's structure and ground state.", "The magnetic order is undecided, since the lowest states are too close to rank with confidence. DFT often gives a metal weak moments that the real one lacks, so this one's may not be real.", "Spin–orbit coupling takes the ground state's density of states at the Fermi level from 0.99 to 1.22 per eV per atom. So large a change may come from a sharp peak, and is then unreliable.", "Spin–orbit coupling takes the ground state's largest spin moment from 0.33 to 0.07 μB."]}, "run_times": {"this_property": ["r²SCAN single point with electric field gradients, 2 runs (24 atoms, spin-polarised): 34 s (324 k-points) and 3.0 min (512 k-points) on 16 vCPUs.", "r²SCAN single point (24 atoms, 324 k-points, spin-polarised): 80 s on 16 vCPUs (Intel Xeon).", "Together these used 78 vCPU-minutes."]}}